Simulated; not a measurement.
{"formula": "TmSc2Cu", "space_group": "Pnma", "property": "orbital make-up of the electronic states", "method": {"name": "r²SCAN, with Löwdin's projections of the states", "program": "our DFT code", "known_error": "In our tests on 61 crystals, our DFT code and VASP agreed within 0.05 eV on a centre and 1 point on a share nine times in ten, but another choice of orbitals often changes a share by 10 to 60% of itself, and typically moves a centre by 0.1 eV, or by 0.3 for an early metal's d and 0.7 for a metal's p."}, "notes": ["Our DFT code projects the states on free atoms' orbitals, made orthogonal by Löwdin's method, and our own script averages over energy, so counts and shares are approximate.", "A shell's centre is the mean energy of the middle 80% of its filled states, over all its element's atoms, and its marks are the means around their 10% and 90% points. Its count includes its share of the bonds, so a formally empty shell has one too.", "Energies are from the Fermi level, and states are counted down to −12 eV, or −17 for Tm 5d and Sc 3d. A shell may have gaps between its marks, so its centre is a mean and needn't be a level. Weight in a distant band can pull a mark far out, and the centre too.", "Densities of states are of both spins, and are converged to about 5%, except beside narrow peaks and in dips. Those at the Fermi level are averaged over about 0.1 eV, so beside a steep edge they take in its tail.", "The rest of the states lies in shells that aren't named, such as most elements' outer s, or in no orbital, as between the atoms. Most metals' empty p shells aren't projected on, so their neighbours' counts and shares take in part of that weight.", "The d shells of Tm and Sc are wide enough to take in part of the neighbours' states, so their weight in the filled states and at the Fermi level can be too high.", "The remaining notes are on the crystal's structure and ground state.", "Tm is calculated as trivalent, with its 4f electrons held in the core, so their moment and levels are left out. Its PAW file is pslibrary's, regenerated with an added f projector that was set by agreement with VASP."], "values": {"filled_shells": {"Tm 5d": {"electrons_per_atom": 2.3, "centre_eV": -1.31, "lower_mark_eV": -3.6, "upper_mark_eV": -0.2}, "Sc 3d": {"electrons_per_atom": 1.8, "centre_eV": -1.12, "lower_mark_eV": -3.3, "upper_mark_eV": -0.2}, "Cu 3d": {"electrons_per_atom": 9.6, "centre_eV": -3.52, "lower_mark_eV": -3.7, "upper_mark_eV": -3.3}}, "states_at_the_fermi_level_per_eV_per_atom": 0.79, "mean_states_per_eV_per_atom_in_ranges_from_the_fermi_level": {"−1.5 to 0 eV": 0.87, "−0.3 to 0 eV": 1.02, "0 to 0.3 eV": 0.84, "0 to 1.5 eV": 1.25}, "shares_at_the_fermi_level_percent": {"Sc 3d": 50, "Tm 5d": 25, "Cu 3d": 2, "the rest": 23}, "states_at_the_fermi_level_per_eV_per_atom_of_its_element": {"Tm 5d": 0.81, "Sc 3d": 0.79, "Cu 3d": 0.067}}, "structure": {"cell": {"a": 6.404, "b": 9.226, "c": 6.071}, "sites": [["Tm", "4c", 0.01, 0.25, 0.1197], ["Sc", "8d", 0.19, 0.0567, 0.6965], ["Cu", "4c", 0.42, 0.25, 0.9458]], "relaxed_in": "r²SCAN", "starting_structure": "a calculated one from the Alexandria database"}, "ground_state": {"method": "r²SCAN", "program": "our DFT code", "energy_above_hull_meV_per_atom": 36, "magnetic_order_without_4f_moments": "none"}, "notes_on_the_results": {"notes": ["Within 1.5 eV of the Fermi level the density of states, per eV and atom and averaged over about 0.1 eV, is highest (2.06) at +1.00 eV. Within 1.5 eV of the Fermi level it is lowest (0.30) at −1.45 eV."]}, "run_times": {"this_property": ["Our DFT code, r²SCAN single point with density of states (16 atoms, 144 k-points, 770-point k-mesh for the density of states): 71 s on 16 vCPUs (Intel Xeon)."]}}